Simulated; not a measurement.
{"formula": "Ca3Pd9B2As", "space_group": "P-3m1", "property": "plasma frequency and Fermi velocity", "method": {"name": "r²SCAN", "program": "The DFT code and BoltzTraP2 26.3.1", "known_error": "In our tests on 28 metals, its plasma frequencies missed the measured ones by 13% in the median and were mostly too high, most of all in the magnets Fe and FeSn, at 1.7 and 2.6 times the measured."}, "notes": ["BoltzTraP2 interpolated the bands from 260 irreducible k-points. The sums over the Fermi surface are at 300 K, without spin–orbit coupling. The plasma frequency is Drude's, unscreened. All electrons are taken to have one mean free path λ, which isn't calculated. Correlations that make electrons heavier are left out."], "values": {"plasma_frequency_eV": 2.04, "rms_fermi_velocity_1e5_m_per_s": 3.99, "resistivity_times_mean_free_path_1e-16_ohm_m2": 51.4, "lowest_plasma_frequency_eV": 1.88, "highest_plasma_frequency_eV": 2.11, "resistivity_times_mean_free_path_along_best_axis_1e-16_ohm_m2": 47.8, "resistivity_times_mean_free_path_along_worst_axis_1e-16_ohm_m2": 60.7}, "structure": {"cell": {"a": 5.834, "c": 8.685}, "sites": [["Ca", "1a", 0, 0, 0], ["Ca", "2d", "1/3", "2/3", 0.376], ["Pd", "3e", 0.5, 0, 0], ["Pd", "6i", 0.1648, 0.8352, 0.7185], ["B", "2d", "1/3", "2/3", 0.8517], ["As", "1b", 0, 0, 0.5]], "relaxed_in": "r²SCAN", "starting_structure": "a calculated one from the Alexandria database"}, "ground_state": {"method": "r²SCAN", "program": "dft", "energy_above_hull_meV_per_atom": 54, "magnetic_order": "none"}, "notes_on_the_results": {"notes": ["The plasma frequency is 2.11 eV in the ab plane and 1.88 along c, with a root mean square of 2.04. On their own k-mesh, these sums have 0.17 states per eV and atom at the Fermi level.", "The resistivity times λ is 47.8 × 10⁻¹⁶ Ω m² in the ab plane and 60.7 along c, with a harmonic mean of 51.4."]}, "run_times": {"this_property": ["r²SCAN single point with band energies, 5 runs (15 atoms, 240 k-points): from 6 s (bands at 50 k-points) to 41 s (bands at 320 k-points) on 16 vCPUs, summing to 2.0 min.", "BoltzTraP2, band interpolation and Boltzmann transport, 3 runs (15 atoms): from 3 s (6 bands, 50 irreducible k-points) to 4 s (6 bands, 260 irreducible k-points) on 4 vCPUs (AMD EPYC), summing to 11 s.", "Together these used 32 vCPU-minutes."]}}